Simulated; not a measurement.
{"formula": "C24H32N4O6", "space_group": "P-1", "property": "spin–orbit splittings at the band edges", "method": {"name": "r²SCAN with spin–orbit coupling", "program": "dft", "known_error": "In our tests on 11 semiconductors with no atom heavier than tellurium, r²SCAN's split-off energies were typically 5% under the measured ones (in Carrier and Wei, arXiv:cond-mat/0403409), while its gaps are usually too narrow, and its spin splittings have had only one test against measurement (Sakano et al., arXiv:1205.3005)."}, "notes": ["The bands, and so the gap, were made self-consistent with spin–orbit coupling, with no atom moved.", "The crystal has an inversion, which with time reversal keeps every level twofold, so no band's spins are split.", "Coordinates of k are in the reciprocal axes of the conventional cell.", "The remaining notes are on the crystal's structure and ground state.", "In a crystal of molecules, the gap in r²SCAN+rVV10 was typically 35 to 45% narrower than by G₀W₀ in our tests."], "values": {"r²SCAN_gap_without_the_coupling_eV": 3.08, "r²SCAN_gap_with_the_coupling_eV": 3.08, "valence_top_at": "near k = (0.15, 0.02, 0.25)", "conduction_bottom_at": "zone-boundary point k = (0.5, 0, −0.5)", "valence_spin_splitting_meV": 0, "valence_spin_splitting_coefficient_α_eV_Å": 0, "conduction_spin_splitting_meV": 0, "conduction_spin_splitting_coefficient_α_eV_Å": 0}, "structure": {"cell": {"a": 5.093, "b": 5.142, "c": 20.908, "alpha": 97.24, "beta": 94.67, "gamma": 90.56}, "sites": [["C", "2i", 0.0094, 0.1205, 0.2841], ["C", "2i", 0.036, 0.4227, 0.5281], ["C", "2i", 0.0423, 0.7242, 0.7651], ["C", "2i", 0.2025, 0.7252, 0.455], ["C", "2i", 0.2191, 0.1023, 0.0778], ["C", "2i", 0.2411, 0.1665, 0.3243], ["C", "2i", 0.2588, 0.9339, 0.1314], ["C", "2i", 0.3242, 0.0045, 0.3767], ["C", "2i", 0.3425, 0.5149, 0.264], ["C", "2i", 0.3879, 0.4129, 0.0073], ["C", "2i", 0.4109, 0.3675, 0.3135], ["C", "2i", 0.4498, 0.2761, 0.0673], ["H", "2i", 0.0589, 0.076, 0.607], ["H", "2i", 0.0458, 0.2215, 0.0874], ["H", "2i", 0.0844, 0.6553, 0.1675], ["H", "2i", 0.1283, 0.0363, 0.711], ["H", "2i", 0.1157, 0.5569, 0.5703], ["H", "2i", 0.1603, -0.0298, 0.0336], ["H", "2i", 0.1921, 0.2848, 0.5158], ["H", "2i", 0.2178, 0.7621, 0.7982], ["H", "2i", 0.2113, 0.5301, 0.014], ["H", "2i", 0.2919, 0.8482, 0.4981], ["H", "2i", 0.3353, 0.2668, 0.9652], ["H", "2i", 0.3536, 0.588, 0.4387], ["H", "2i", 0.3747, 0.8432, 0.9382], ["H", "2i", 0.4063, 0.5932, 0.6565], ["H", "2i", 0.4672, 0.6737, 0.2532], ["H", "2i", 0.5037, 0.5783, 0.8902], ["O", "2i", 0.06, 0.7648, 0.13], ["O", "2i", 0.4387, 0.0178, 0.6064], ["O", "2i", 0.4479, 0.9507, 0.1716], ["N", "2i", 0.1203, 0.4702, 0.2255], ["N", "2i", 0.1343, 0.8864, 0.4039]], "relaxed_in": "r²SCAN+rVV10", "starting_structure": "a measured one from the Crystallography Open Database"}, "ground_state": {"method": "r²SCAN+rVV10", "program": "dft", "energy_above_hull_meV_per_atom": 136, "magnetic_order": "none"}, "notes_on_the_results": {"notes": ["Without the coupling, neither edge is a threefold level that lies clear of the other bands, so no split-off energy is given."]}, "run_times": {"this_property": ["r²SCAN single point, 2 runs (66 atoms): 13 s (25 k-points) and 31 s (80 k-points) on 16 vCPUs (Intel Xeon).", "r²SCAN single point with band energies, 2 runs (66 atoms, 25 k-points): 12 s (bands at 22 k-points) and 33 s (bands at 75 k-points) on 16 vCPUs.", "r²SCAN+SOC single point with band energies (66 atoms, 25 k-points, with a search for the band edges over many further k-points): 38 s on 16 vCPUs (Intel Xeon).", "Together these used 34 vCPU-minutes."]}}